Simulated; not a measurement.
{"formula": "NiCo2F6", "space_group": "P4_2/mnm", "property": "electronic permittivity and Born charges", "method": {"name": "HSE06 perturbation theory, with the ions held, on the structure from r²SCAN+U (U = 2.4 eV on Ni and 2.3 eV on Co), in its magnetic order", "program": "dft", "known_error": "In our tests of HSE06 on 15 magnetic insulators, beside four in which it gave no value or didn't finish, the electronic permittivity was typically 6% from the measured one, and no crystal's mean error was much over 10%, except in two compounds of Eu, whose values were 20 and 51% too high."}, "notes": ["The indices and the reflectance, at normal incidence, hold well below the gap and above the vibrations, and the polarisability is by Clausius and Mossotti's relation. A single permittivity is a mean over directions, and the single index and the reflectance follow from the mean electronic permittivity. The principal indices are listed lowest first, and the birefringence is their spread.", "Tensors have x along a and y in the plane of a and b, and a Born tensor is that of the atom at its site's listed position, with a row for each direction of the field. An element's sites are numbered in the structure's order.", "The structure's stability wasn't tested in HSE06.", "The remaining notes are on the crystal's structure and ground state.", "In our tests on five chlorides and bromides, the gap in r²SCAN with a U was up to 1.5 eV too narrow. We have tested no fluoride, whose gap may be several eV too narrow.", "r²SCAN+U can choose the wrong magnetic order, or give one to a crystal that really has none."], "values": {"electronic_permittivity": 2.43, "refractive_index": 1.56, "principal_refractive_indices": [1.548, 1.548, 1.576], "birefringence": 0.028, "reflectance_below_the_gap": 0.048, "electronic_polarisability_Å3_per_formula_unit": 7.96, "electronic_permittivity_tensor": [[2.4, 0, 0], [0, 2.4, 0], [0, 0, 2.49]], "born_charges_e": [{"site": "Ni", "mean": 2.17, "tensor": [[2.09, 0.18, 0], [0.18, 2.09, 0], [0, 0, 2.33]]}, {"site": "Co", "mean": 2.25, "tensor": [[2.2, 0.19, 0], [0.19, 2.2, 0], [0, 0, 2.34]]}, {"site": "F1", "mean": -1.1, "tensor": [[-1.08, -0.44, 0], [-0.44, -1.08, 0], [0, 0, -1.16]]}, {"site": "F2", "mean": -1.11, "tensor": [[-1.09, -0.43, -0.01], [-0.43, -1.09, -0.01], [-0.01, -0.01, -1.17]]}]}, "structure": {"cell": {"a": 4.683, "c": 9.443}, "sites": [["Ni", "2a", 0, 0, 0], ["Co", "4e", 0, 0, 0.3336], ["F", "4f", 0.3018, 0.3018, 0], ["F", "8j", 0.3048, 0.3048, 0.3359]], "relaxed_in": "r²SCAN+U (U = 2.4 eV on Ni and 2.3 eV on Co)", "starting_structure": "a calculated one from the Alexandria database"}, "ground_state": {"method": "r²SCAN+U", "program": "dft", "energy_above_hull_meV_per_atom": 0, "magnetic_order": "antiferromagnetic"}, "run_times": {"this_property": ["HSE06 single point (18 atoms, 18 k-points, spin-polarised): 83 s on 16 vCPUs (AMD EPYC).", "HSE06 DFPT permittivity and Born charges with their ground state (18 atoms, 18 k-points, further k-points of its own for the field's response, spin-polarised): 3.1 min on 16 vCPUs (AMD EPYC).", "Together these used 72 vCPU-minutes."]}}